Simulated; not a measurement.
{"formula": "Ag3CuF8", "space_group": "R-3m", "property": "lattice thermal conductivity", "of": {"temperature_K": 300}, "method": {"name": "the phonons' Boltzmann equation with three-phonon, four-phonon and isotope scattering but none by electrons or spins, and wave-like tunnelling between branches, on forces from r²SCAN", "program": "The DFT code, phono3py 4.13 and FourPhonon 1.3, with our own scripts for the force constants", "known_error": "In our test of r²SCAN near 300 K on 7 crystals with such strongly damped phonons, it was typically a factor of 1.4 from the measured value, and mostly too low. None of those was a metal or a magnet, or held hydrogen."}, "notes": ["The crystal is taken as perfectly ordered, and any mixing of its elements on one kind of site, as in a solid solution, would usually lower the conductivity, and greatly if their masses differ widely.", "The conductivity is a mean over directions, for the perfect lattice as it is at 0 K, whether or not that survives to this temperature.", "The force constants were fitted to the forces in 46 randomly displaced supercells, without the long-range forces of Born charges, which need a gap.", "The forces are those of the antiferromagnetic state that was calculated, at 0 K. Heat that the spins carry is left out, and so is their scattering of phonons. That scattering would lower the lattice's part, above all where the spins are disordered.", "In r²SCAN the crystal has no gap, or one of under 0.1 eV. Heat that electrons carry, which is most of a good metal's, is left out, and so is their scattering of phonons. In our test, InAs, InSb and black phosphorus, whose calculated gaps are under 0.1 eV, came within 13% of their measured conductivities. Cu, TiC and θ-TaN came within 15% of the lattice's part in published calculations that have that scattering, but W was 4 times as high. Al was about 2 to 3.5 times as high as published even without it. TiN, HfN, TaC and NbC, which were checked for their high values, were 4 to 9 times as high as published lattice parts.", "The strongest bonds set the cubic forces' share, which says little of a loosely held atom.", "The carriers' medians are weighted by the heat that each mode carries, and that of the free path needn't be the product of the other two. These medians follow whichever modes still carry the heat, so more scattering can raise them.", "Branches are counted from the lowest at each wavevector.", "The phonons' mesh has 735 wavevectors, and a listed mode's share of the heat is that of all its equivalent wavevectors together. The modes nearest Γ also stand for the longer waves that the mesh misses, so their shares, and those of the lowest frequencies, depend on the mesh. The four-phonon rates are sampled at random, so the lifetime and share of a mode that is scattered mostly that way can be far off.", "Tunnelling between branches is in the conductivity, and is left out of the shares of the heat and of the medians.", "An element's sites are numbered in the order in which the structure lists them.", "The heat capacity and the diffusivity too are the vibrations' alone.", "The supercells' electrons are smeared by 0.2 eV, which weakens any anomaly that comes from the Fermi surface.", "Wavevectors q are in the reciprocal axes of the conventional cell.", "The remaining notes are on the crystal's structure and ground state.", "Without a U, r²SCAN can turn an insulating oxide or halide with moments into a metal.", "r²SCAN can give a metal moments that are too large, or that the real one lacks, and can choose the wrong order."], "caution": "Some of these results are doubtful; see the notes after them.", "values": {"conductivity_W_per_m_K": 2.6, "conductivity_by_axis_W_per_m_K": {"a": 2.3, "b": 2.3, "c": 3.1}, "isotopically_pure_conductivity_W_per_m_K": 2.6, "conductivity_in_100_nm_grains_W_per_m_K": 2.3, "conductivity_by_axis_within_one_100_nm_grain_W_per_m_K": {"a": 2.0, "b": 2.0, "c": 2.7}, "frequency_below_which_heat_is_carried_in_100_nm_grains_cm-1": {"50%": 62, "90%": 240}, "percent_of_heat_by_the_lowest_three_branches_in_100_nm_grains": 58, "lattice_thermal_diffusivity_mm2_per_s": 0.89, "isochoric_heat_capacity_MJ_per_m3_K": 2.91, "heat_carriers": {"median_free_path_nm": 8.8, "median_speed_km_per_s": 2.0, "median_lifetime_ps": 3.9, "percent_of_heat_capacity_that_carries_half_the_heat": 1.6}, "frequency_below_which_heat_is_carried_cm-1": {"50%": 54, "90%": 218}, "percent_of_heat_by_frequency_cm-1": {"0 to 50": 47, "50 to 100": 25, "100 to 150": 9, "150 to 200": 7, "200 to 250": 4, "250 to 300": 2, "300 to 350": 2, "over 350": 3}, "percent_of_heat_by_branch": {"1": 21, "2": 25, "3": 19, "4": 4, "5": 1, "6": 1, "7 to 36": 29}, "modes_that_carry_the_most_heat": [{"branch": 3, "at": "q = (1/7, 0, 0)", "equivalent_wavevectors": 6, "frequency_cm-1": 34, "speed_km_per_s": 4.4, "lifetime_ps": 11, "percent_of_heat": 4.2}, {"branch": 1, "at": "q = (1/7, 0, 0)", "equivalent_wavevectors": 6, "frequency_cm-1": 14, "speed_km_per_s": 2.0, "lifetime_ps": 43, "percent_of_heat": 3.2}, {"branch": 3, "at": "q = (1/7, 0, 1/5)", "equivalent_wavevectors": 6, "frequency_cm-1": 48, "speed_km_per_s": 4.5, "lifetime_ps": 9.3, "percent_of_heat": 3.2}, {"branch": 2, "at": "q = (1/7, 0, 0)", "equivalent_wavevectors": 6, "frequency_cm-1": 15, "speed_km_per_s": 2.1, "lifetime_ps": 32, "percent_of_heat": 2.7}, {"branch": 3, "at": "q = (0, 1/7, 1/5)", "equivalent_wavevectors": 6, "frequency_cm-1": 46, "speed_km_per_s": 4.5, "lifetime_ps": 8.1, "percent_of_heat": 2.6}, {"branch": 3, "at": "q = (0, 0, 1/5)", "equivalent_wavevectors": 2, "frequency_cm-1": 39, "speed_km_per_s": 5.5, "lifetime_ps": 12, "percent_of_heat": 2.5}, {"branch": 1, "at": "q = (0, 1/7, 1/5)", "equivalent_wavevectors": 6, "frequency_cm-1": 22, "speed_km_per_s": 2.1, "lifetime_ps": 26, "percent_of_heat": 1.9}, {"branch": 2, "at": "q = (1/7, 1/7, 1/5)", "equivalent_wavevectors": 12, "frequency_cm-1": 36, "speed_km_per_s": 2.6, "lifetime_ps": 8.6, "percent_of_heat": 1.6}], "heat_capacity_weighted_anharmonic_linewidth_percent_of_frequency": 4.3, "cubic_forces_at_classical_thermal_displacements_percent_of_harmonic": 23, "four_phonon_percent_of_heat_carrying_phonons_scattering": 16, "tunnelling_percent_of_conductivity": 19}, "structure": {"cell": {"a": 7.429, "c": 9.521}, "sites": [["Ag", "9d", 0.5, 0, 0.5], ["Cu", "3b", 0, 0, 0.5], ["F", "6c", 0, 0, 0.1414], ["F", "18h", 0.123, 0.877, 0.6117]], "relaxed_in": "r²SCAN", "starting_structure": "a guess, made by putting other elements into another crystal's structure, and relaxing or resizing it with learned potentials"}, "ground_state": {"method": "r²SCAN", "program": "dft", "energy_above_hull_meV_per_atom": 0, "magnetic_order": "antiferromagnetic"}, "notes_on_the_results": {"notes": ["The conductivity would be 17% higher without four-phonon scattering, and 1% lower in the relaxation-time approximation.", "Our own correction for the longest sound waves, which phono3py's mesh samples poorly, gives 9% of the conductivity.", "The grains' walls are taken to scatter every phonon. The conductivity in grains includes 0.50 W/(m K) of tunnelling, which was calculated again with the walls' scattering added to the modes' widths. The values by axis within one grain include tunnelling.", "Tunnelling isn't calculated again for the mean values without four-phonon scattering and with one isotope of each element, but is held at 0.50 W/(m K).", "By the fitted force constants, the lowest optical mode at Γ is 50 cm⁻¹, moving the atoms mostly perpendicular to c, with 100% of its kinetic energy on F (100% on F2); and the lowest mode of the waves that double the cell, at q = (1/2, 0, 1/2), is 47 cm⁻¹, moving the atoms mostly perpendicular to c, with 56% of its kinetic energy on Ag, 31% on F (29% on F2) and 14% on Cu. A mode can be low because its atoms are heavy, so these shares needn't show which atom is held most loosely.", "At 300 K its phonons are strongly damped. Heat then also shifts their frequencies, which is left out, and can change the value by a third or more.", "A separate calculation of its harmonic spectrum, by frozen waves, found no imaginary mode at its own wavevectors."]}, "run_times": {"this_property": ["Drawing of randomly displaced supercells: 2 s on 4 vCPUs (Intel Xeon).", "r²SCAN single point, 50 runs (spin-polarised): from 69 s (72 atoms, 32 k-points) to 8.1 min (120 atoms, 30 k-points) on 16 vCPUs, summing to 2.2 h.", "phono3py and FourPhonon, phonon Boltzmann transport with three-phonon scattering and randomly sampled four-phonon processes, after a fit of force constants to given forces (12 atoms, 735 three-phonon q-points): 4.0 min on 16 vCPUs (AMD EPYC).", "Together these used 36 vCPU-hours."]}}